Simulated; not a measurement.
{"title": "HCl replacing OH on (*O)₃Si(OH), on α-quartz SiO₂(10-10) with 7.6 vicinal silanols per nm²", "sort": "exchange of an end group", "process": "chemical etching, by neutral molecules or atoms in a vacuum, with no ions, light or solvent", "equation": "(*O)₃Si(OH) + HCl(g) → (*O)₃SiCl + H₂O(g)", "notation": "A star marks an atom that is bound to the rest of the solid, a dot a dangling bond, and (g) one molecule or atom in the gas.", "surface": "α-quartz SiO₂(10-10) with 7.6 vicinal silanols per nm².", "molecules": ["HCl, hydrogen chloride"], "series": [{"series": "A molecule breaks one of a surface atom's bonds (the proton's relay: none; the surface: α-quartz SiO₂(10-10) with 7.6 vicinal silanols per nm²; the site: 1; the bond: to OH; the atom's end groups: (OH); the atom's bonds to the solid: 3)", "what_changes": "the etchant", "here": "HCl"}, {"series": "A molecule breaks one of a surface atom's bonds (the etchant: HCl; the proton's relay: none; the atom's end groups: (OH); the atom's bonds to the solid: 3; the kind of bond: an end group's)", "what_changes": "the surface and its site", "here": "α-quartz SiO₂(10-10) with 7.6 vicinal silanols per nm²; site 1; (*O)₃Si(OH); bond to OH"}], "method": {"slab": "The slab was cut from the bulk crystal, with six planes of Si. Its lowest layers are held at the bulk's places, and their cut bonds are capped with OH. Its top was annealed with the learned potential PET-MAD-S 1.6, and r²SCAN+rVV10 then chose among several forms. For this record DFT relaxed all but the 50 held atoms of the slab's 120 (Si₃₀H₂₀O₇₀), in a periodic cell of 11.12 by 11.80 Å at 85° (1.31 nm²) that is 25 Å high. The cell's sides and the held atoms' places were set beforehand, with our DFT code, another plane-wave PAW code.", "dft": "Plane-wave PAW DFT in VASP 6.6.1, with a cutoff of 500 eV, the Γ point alone, Gaussian smearing of 0.01 eV and a dipole correction. Each gas is one molecule in a box, at the same cutoff. The PAW datasets are VASP's Cl_h, H_GW, O_GW_new and Si, whose projectors are applied in real space on slabs. Structures were converged on r²SCAN+rVV10's own forces, to 0.03 eV/Å unless a doubt says otherwise, by our optimiser, in which a learned potential only chooses the next point. A few later relaxations took BFGS steps instead. Each energy is then a single point from a fresh start, with its total moment held at a whole number. Where a closed shell on a slab had orbitals that polarise easily, or a narrow gap, a start with opposed moments was tried too, and a triplet if that won, if the gap was narrow or, in r²SCAN+rVV10, if one atom had filled and empty levels close together. A molecule with a small gap was tried at other total moments. Other methods began from r²SCAN+rVV10's moments, and on a slab kept an open shell's total. The lowest state is given, and that search can miss a lower one. The values in HSE06-D3(BJ), rev-vdW-DF2 and RPBE are such single points on r²SCAN+rVV10's structures, and not those methods' own minima or saddles. RPBE has no dispersion term, so can put a state that dispersion binds, as it does a large adsorbed molecule, far too high. Short launches in RPBE start each run, seed its spins, and print the charges of r²SCAN+rVV10's orbitals, which they then hold still. Their energies and forces, of which VASP can warn, aren't used. HSE06's exact exchange is on VASP's coarser grid (PRECFOCK = Fast), which by an estimate puts about 1% of such cases off by 0.02 to 0.05 eV, or over 10% of a small value.", "search": "Paths were searched with the potential PET-MAD (PET-MAD-S 1.6, learned from r²SCAN without spin), with D3(BJ) added. From 1 choice of reacting atoms it relaxed 154 poses with the bonds half made, tried to climb from 4 of them to saddles, and drove the bonds from 16 other starts, and found 20 paths, repeats included. 2 of the lowest paths were then tried in DFT. The record gives one that runs downhill from the gas if there is one, and otherwise the lowest, preferring those without side reactions. Each saddle has a negative curvature in DFT, and was followed down on both sides. A lower path, or another reaction altogether, may exist. Any barrier between the gas and the path's start wasn't searched for in DFT. Beside those counts, a second search from 22 new starts, with another learned potential, offered DFT one further path. The path that is given came from it. The lowest product was also sought by a second search, from new starts.", "clusters": "A value “on a cluster” is the slab's in HSE06-D3(BJ), plus the named method's less HSE06-D3(BJ)'s on H5ClO4Si, which is cut from each structure around the reacting atoms, with H on its 3 cut bonds. A gas is its own cluster. Those runs are PySCF's, all-electron and scalar-relativistic (X2C), with density fitting and no counterpoise correction. The functionals are in x2c-TZVPPall with added diffuse functions, and the VV10 and rVV10 terms are evaluated on densities that were converged without them. CCSD(T) is on restricted Hartree–Fock orbitals in x2c-TZVPPall, with a frozen core, and without the empty natural orbitals that MP2 and HSE06 hardly fill. MP2 adds those orbitals and the step to x2c-QZVPPall with diffuse functions, without extrapolating. Whatever the cluster leaves out, such as most of a molecule's binding by dispersion, stays the hybrid's. As a test of the cut, the change from r²SCAN+rVV10 to HSE06-D3(BJ) in the barrier differs by 0.02 eV between cluster and slab, or 2% of that value. In six steps of deposition, ωB97M-V's values on a cluster lay a mean 0.07 eV (6%) from its values on the whole slab in our DFT code, mostly binding more, and 0.19 eV (25%) for one adsorption.", "zero_point_terms": "They are harmonic, from the vibrations of 8 atoms at and around the reacting bonds, with all the others held. DFT's are from central differences of 0.03 Å, which soften the turning of an X–H, so that a free H₂'s or HF's reads up to about 200i cm⁻¹. "}, "known_errors": ["Where 17 saddles from the same search were set against experiments, mostly for small molecules on silicon and metals, r²SCAN+rVV10's energy from the gas was off by 0.38 eV on average (70% of their mean size), and too low in 16. Against seven measured activation energies of eliminations from silanes, halodisilanes and germanes in the gas, r²SCAN+rVV10 with zero-point terms was off by 0.18 eV on average (8%), and missed our mark on the changes between like reactions (0.28 eV off, or about 100% of their mean size). On those molecules ωB97M-V (7%) and CCSD(T) (5%) met our marks. The highest step of one atom's removal didn't predict the measured activation energies of eight whole etches of Si and SiO₂, and missed our mark. Three of those, all by halogens or their atoms, had a stage for which no path to a stable product was found, and the other five were off by 0.8 eV on average (about 80%). These checks, and any counts of repeated searches, are from calculations in our DFT code, another code. The quickest 26 of 28 steps that were searched afresh in both codes had the same sort of outcome, though in one a search found only a part of the path. Their r²SCAN+rVV10 barriers and other energies differed by a mean 0.018 eV (under 2%), and by at most 0.05 eV but for two reaction energies (0.13 and 0.28 eV), whose searches probably found different products. The other 2 weren't compared.", "In a random 44 steps with a whole barrier, a harder search from another seed moved that by a mean 0.04 eV (3%), and lowered no highest saddle by over 0.05 eV, but in two it found only a barrier 0.3 or 0.5 eV (5 or 48%) higher. Of eight with a partial or stray path, it lowered one by 1.05 eV (75% of those barriers' mean). Of 11 with no barrier, it gave a saddle in one. ", "Energies are electronic ones, extrapolated to no smearing, with no zero-point, thermal or entropy terms and no spin–orbit coupling. They hold for this slab and coverage, and the slab's size wasn't varied for this case."], "reacting_bonds": {"mechanism_searched": "The reacting Si atom gains Cl, and the O atom from which it parts gains H.", "site_and_mechanism": "directly", "bonds_to_form": ["Si71–Cl121", "O111–H122"], "bonds_to_break": ["Cl121–H122", "Si71–O111"]}, "outcome": "One saddle was found on the path.", "values": [{"quantity": "barrier", "definition": "The energy of the saddle less that of the adsorbed complex. The path itself starts 0.08 eV above the latter, and no barrier between those two was calculated.", "eV": {"r²SCAN+rVV10": 1.35, "CCSD(T) on a cluster": 1.58, "HSE06-D3(BJ)": 1.41, "rev-vdW-DF2": 1.34, "RPBE": 1.79, "ωB97M-V on a cluster": 1.44}, "agreement": "The slab's 3 methods with dispersion span 0.07 eV, or 5% of r²SCAN+rVV10's value.", "zero_point_term_to_add_eV": {"r²SCAN+rVV10": 0.08}}, {"quantity": "saddle's energy from the gas", "definition": "The energy of the saddle less that of the reactants apart. It's negative where the saddle lies below the gas's level.", "eV": {"r²SCAN+rVV10": 0.94, "CCSD(T) on a cluster": 1.17, "HSE06-D3(BJ)": 1.0, "rev-vdW-DF2": 0.96, "RPBE": 1.75, "ωB97M-V on a cluster": 1.03}, "agreement": "The slab's 3 methods with dispersion agree on the sign, and span 0.06 eV, or 6% of r²SCAN+rVV10's value. RPBE, without dispersion, has the same sign as r²SCAN+rVV10.", "zero_point_term_to_add_eV": {"r²SCAN+rVV10": 0.14}}, {"quantity": "reverse barrier", "definition": "The energy of the saddle less that of the path's end.", "eV": {"r²SCAN+rVV10": 1.02, "CCSD(T) on a cluster": 1.17, "HSE06-D3(BJ)": 1.08, "rev-vdW-DF2": 0.98, "RPBE": 1.28, "ωB97M-V on a cluster": 1.06}, "agreement": "The slab's 3 methods with dispersion span 0.10 eV, or 10% of r²SCAN+rVV10's value.", "zero_point_term_to_add_eV": {"r²SCAN+rVV10": 0.0}}, {"quantity": "adsorption energy", "definition": "The energy of the adsorbed complex less that of the reactants apart. It's negative where the gas binds, before it reacts. Only places near the reacting sites were searched.", "eV": {"r²SCAN+rVV10": -0.41, "CCSD(T) on a cluster": -0.41, "HSE06-D3(BJ)": -0.42, "rev-vdW-DF2": -0.38, "RPBE": -0.04, "ωB97M-V on a cluster": -0.41}, "agreement": "The slab's 3 methods with dispersion agree on the sign, and span 0.04 eV, or 10% of r²SCAN+rVV10's value. RPBE, without dispersion, has the same sign as r²SCAN+rVV10.", "zero_point_term_to_add_eV": {"r²SCAN+rVV10": 0.06}}, {"quantity": "reaction energy", "definition": "The energy of the products apart less that of the reactants apart. It's negative where the step releases energy. The surface after was relaxed from this path's end, and may not be in its lowest form.", "eV": {"r²SCAN+rVV10": 0.63, "CCSD(T) on a cluster": 0.62, "HSE06-D3(BJ)": 0.54, "rev-vdW-DF2": 0.6, "RPBE": 0.65, "ωB97M-V on a cluster": 0.59}, "agreement": "The slab's 3 methods with dispersion agree on the sign, and span 0.09 eV, or 14% of r²SCAN+rVV10's value. RPBE, without dispersion, has the same sign as r²SCAN+rVV10.", "zero_point_term_to_add_eV": {"r²SCAN+rVV10": 0.03}}, {"quantity": "reaction energy to the lowest product found", "definition": "The same equation's energy, to the lowest product found, which a separate search for this surface's adsorbed forms had reached, and DFT relaxed again here. No path to that product was calculated. This case's series take this value. Its route or site: directly. In it Si71 is bonded to O77, O56, O65 and Cl121; Cl121 is bonded to Si71.", "eV": {"r²SCAN+rVV10": 0.55, "HSE06-D3(BJ)": 0.47, "rev-vdW-DF2": 0.55, "RPBE": 0.62}, "agreement": "The slab's 3 methods with dispersion agree on the sign, and span 0.08 eV, or 15% of r²SCAN+rVV10's value. RPBE, without dispersion, has the same sign as r²SCAN+rVV10."}, {"quantity": "reaction energy before anything leaves", "definition": "The energy of the path's end less that of the reactants apart.", "eV": {"r²SCAN+rVV10": -0.08, "CCSD(T) on a cluster": 0.0, "HSE06-D3(BJ)": -0.08, "rev-vdW-DF2": -0.01, "RPBE": 0.47, "ωB97M-V on a cluster": -0.03}, "agreement": "The slab's 3 methods with dispersion agree on the sign, and span 0.07 eV. RPBE, without dispersion, has the opposite sign to r²SCAN+rVV10.", "zero_point_term_to_add_eV": {"r²SCAN+rVV10": 0.14}}, {"quantity": "desorption energy of what leaves", "definition": "The energy of the products apart less that of the path's end. It includes the surface's relaxation afterwards, and no barrier to it was searched for.", "eV": {"r²SCAN+rVV10": 0.71, "CCSD(T) on a cluster": 0.62, "HSE06-D3(BJ)": 0.63, "rev-vdW-DF2": 0.61, "RPBE": 0.19, "ωB97M-V on a cluster": 0.62}, "agreement": "The slab's 3 methods with dispersion agree on the sign, and span 0.10 eV, or 14% of r²SCAN+rVV10's value. RPBE, without dispersion, has the same sign as r²SCAN+rVV10.", "zero_point_term_to_add_eV": {"r²SCAN+rVV10": -0.11}}], "rate_constants": {"about": "log₁₀ of rates in s⁻¹ over one saddle at one site, by harmonic transition-state theory. Each takes its method's energies, and r²SCAN+rVV10's quantum vibrations of the atoms that the zero-point terms cover, with those under 50 cm⁻¹ raised to that. The spread is that of the methods with dispersion. It isn't the whole error, since tunnelling, other paths, anharmonic motion and the other atoms' entropy are left out. None is given where a barrier is too low for the theory, or from a molecule that the method binds by under 3kT. They haven't been checked against measurements, and aren't rates of growth or etching.", "tables": [{"of": "From the gas over the saddle. It's for a free site and an ideal gas at 1 Torr, and holds while adsorbed molecules mostly desorb again. None is given where they would mostly fill the site.", "rates": [{"celsius": 25, "log10_per_second": {"r²SCAN+rVV10": -16.1, "CCSD(T) on a cluster": -20.0, "HSE06-D3(BJ)": -17.0, "rev-vdW-DF2": -16.5, "RPBE": -29.8, "ωB97M-V on a cluster": -17.6}, "spread_in_decades": 3.9}, {"celsius": 250, "log10_per_second": {"r²SCAN+rVV10": -8.4, "CCSD(T) on a cluster": -10.6, "HSE06-D3(BJ)": -8.9, "rev-vdW-DF2": -8.6, "RPBE": -16.2, "ωB97M-V on a cluster": -9.2}, "spread_in_decades": 2.2}, {"celsius": 600, "log10_per_second": {"r²SCAN+rVV10": -4.2, "CCSD(T) on a cluster": -5.5, "HSE06-D3(BJ)": -4.5, "rev-vdW-DF2": -4.3, "RPBE": -8.9, "ωB97M-V on a cluster": -4.7}, "spread_in_decades": 1.3}]}, {"of": "From the adsorbed complex over the saddle. The molecule can desorb instead, so this doesn't rank gases by how readily they react.", "rates": [{"celsius": 25, "log10_per_second": {"r²SCAN+rVV10": -12.4, "CCSD(T) on a cluster": -16.2, "HSE06-D3(BJ)": -13.4, "rev-vdW-DF2": -12.2, "RPBE": null, "ωB97M-V on a cluster": -13.9}, "spread_in_decades": 4.0}, {"celsius": 250, "log10_per_second": {"r²SCAN+rVV10": -2.0, "CCSD(T) on a cluster": -4.1, "HSE06-D3(BJ)": -2.5, "rev-vdW-DF2": -1.9, "RPBE": null, "ωB97M-V on a cluster": -2.8}, "spread_in_decades": 2.2}, {"celsius": 600, "log10_per_second": {"r²SCAN+rVV10": 3.6, "CCSD(T) on a cluster": 2.3, "HSE06-D3(BJ)": 3.2, "rev-vdW-DF2": 3.6, "RPBE": null, "ωB97M-V on a cluster": 3.1}, "spread_in_decades": 1.3}]}, {"of": "Backwards from the path's end over the saddle. The molecule can desorb instead, so this doesn't rank gases by how readily they react.", "rates": [{"celsius": 25, "log10_per_second": {"r²SCAN+rVV10": -5.3, "CCSD(T) on a cluster": -7.8, "HSE06-D3(BJ)": -6.3, "rev-vdW-DF2": -4.6, "RPBE": null, "ωB97M-V on a cluster": -6.0}, "spread_in_decades": 3.2}, {"celsius": 250, "log10_per_second": {"r²SCAN+rVV10": 2.0, "CCSD(T) on a cluster": 0.6, "HSE06-D3(BJ)": 1.4, "rev-vdW-DF2": 2.4, "RPBE": null, "ωB97M-V on a cluster": 1.6}, "spread_in_decades": 1.8}, {"celsius": 600, "log10_per_second": {"r²SCAN+rVV10": 5.9, "CCSD(T) on a cluster": 5.0, "HSE06-D3(BJ)": 5.5, "rev-vdW-DF2": 6.1, "RPBE": null, "ωB97M-V on a cluster": 5.6}, "spread_in_decades": 1.1}]}]}, "states": {"about": "All of these are r²SCAN+rVV10's, unless a key names another method. An atom's number is its place in the cell, and a bonded neighbour is any atom within about 1.3 times the sum of the covalent radii, which at a saddle can be a mere contact. Energies count from the surface before the step, with any arriving gas far away. An imaginary wavenumber is from DFT's curvature along a direction that the optimiser's model gave, so its size is roughly a lower limit. Stiff vibrations are the harmonic ones above 1300 cm⁻¹, of the atoms around the reacting bonds alone. A slab's gap and edges are those of the whole thin slab at its k-points, surface states and underside included, so they aren't the material's own. Where a molecule has no bound empty level, its LUMO is a state of its box. The dipole is the whole cell's, and is positive where its positive end is on top. Bader's charges are from VASP's smooth valence density, in basins that critic2 found, and in tests lay up to 0.23 e from those of our DFT code (about 6% of Si's, and 10% of H's). ", "in_order": [{"state": "the surface before the step", "is": "a minimum", "lengths_Å": {"Si71–O111": 1.61}, "stiff_vibrations_per_cm": [3405], "bonded_neighbours_Å": {"Si71": "O77 1.61, O111 1.61, O56 1.62, O65 1.63", "O111": "H116 0.98, Si71 1.61"}, "bader_charges_e": {"Si71": 3.24, "O111": -1.51}, "gap_eV": {"r²SCAN+rVV10": 6.44, "HSE06-D3(BJ)": 7.54}, "band_edges_from_the_vacuum_eV": {"r²SCAN+rVV10": {"highest_filled": -8.5, "lowest_empty": -2.06}, "HSE06-D3(BJ)": {"highest_filled": -9.41, "lowest_empty": -1.87}}, "dipole_e_Å": -0.24}, {"state": "the arriving gas", "is": "a molecule of HCl", "lengths_Å": {"Cl121–H122": 1.28}, "stiff_vibrations_per_cm": [2979], "bonded_neighbours_Å": {"Cl121": "H122 1.28", "H122": "Cl121 1.28"}, "bader_charges_e": {"Cl121": -0.3, "H122": 0.3}, "homo_lumo_gap_eV": {"r²SCAN+rVV10": 7.79, "HSE06-D3(BJ)": 8.3}}, {"state": "the adsorbed complex", "is": "a minimum off the path, the lowest that was found with the gas whole, which may lie at another site", "energy_eV": -0.41, "lengths_Å": {"Cl121–H122": 1.33, "H122–O114": 1.63, "Cl121–H106": 2.1}, "stiff_vibrations_per_cm": [2233, 3340], "bonded_neighbours_Å": {"H106": "O101 0.98", "O114": "H119 0.99, Si74 1.63", "Cl121": "H122 1.33", "H122": "Cl121 1.33"}, "bader_charges_e": {"H106": 0.68, "O114": -1.49, "Cl121": -0.45, "H122": 0.44, "sum over the atoms from the gas": -0.01}, "gap_eV": {"r²SCAN+rVV10": 6.29, "HSE06-D3(BJ)": 7.19}, "dipole_e_Å": -0.34}, {"state": "the path's start", "is": "a minimum", "energy_eV": -0.33, "lengths_Å": {"Si71–Cl121": 3.68, "O111–H122": 1.86, "Cl121–H122": 1.31, "Si71–O111": 1.63}}, {"state": "the saddle", "is": "a saddle", "energy_eV": 0.94, "lengths_Å": {"Si71–Cl121": 2.21, "O111–H122": 0.98, "Cl121–H122": 2.14, "Si71–O111": 2.11}, "angles_deg": {"H122–Cl121–Si71": 70, "O111–Si71–Cl121": 76, "Cl121–H122–O111": 111, "Si71–O111–H122": 100}, "stiff_vibrations_per_cm": [1653, 3106, 3550], "bonded_neighbours_Å": {"Si71": "O77 1.62, O65 1.65, O56 1.66, O111 2.11, Cl121 2.21", "O111": "H122 0.98, H116 1.00, Si71 2.11", "Cl121": "Si71 2.21", "H122": "O111 0.98"}, "bader_charges_e": {"Si71": 3.16, "O111": -1.36, "Cl121": -0.74, "H122": 0.66}, "gap_eV": {"r²SCAN+rVV10": 6.06, "HSE06-D3(BJ)": 7.0}, "dipole_e_Å": -0.07}, {"state": "the path's end", "is": "a minimum", "energy_eV": -0.08, "lengths_Å": {"Si71–Cl121": 2.03, "O111–H122": 0.97, "Cl121–H122": 4.03, "Si71–O111": 4.29}, "stiff_vibrations_per_cm": [1643, 3660, 3743], "bonded_neighbours_Å": {"Si71": "O77 1.60, O56 1.62, O65 1.62, Cl121 2.03", "O111": "H122 0.97, H116 0.97", "Cl121": "Si71 2.03", "H122": "O111 0.97"}, "bader_charges_e": {"Si71": 3.19, "O111": -1.32, "Cl121": -0.75, "H122": 0.66}, "gap_eV": {"r²SCAN+rVV10": 6.32, "HSE06-D3(BJ)": 7.28}, "dipole_e_Å": -0.21}, {"state": "the surface after the step", "is": "a minimum", "lengths_Å": {"Si71–Cl121": 2.03}, "bonded_neighbours_Å": {"Si71": "O77 1.61, O56 1.61, O65 1.62, Cl121 2.03", "Cl121": "Si71 2.03"}, "bader_charges_e": {"Si71": 3.19, "Cl121": -0.74}, "gap_eV": {"r²SCAN+rVV10": 6.21, "HSE06-D3(BJ)": 7.24}, "band_edges_from_the_vacuum_eV": {"r²SCAN+rVV10": {"highest_filled": -8.26, "lowest_empty": -2.05}, "HSE06-D3(BJ)": {"highest_filled": -9.12, "lowest_empty": -1.87}}, "dipole_e_Å": -0.24}, {"state": "the leaving gas", "is": "a molecule of H₂O", "lengths_Å": {"O111–H122": 0.96}, "stiff_vibrations_per_cm": [1635, 3787, 3890], "bonded_neighbours_Å": {"O111": "H116 0.96, H122 0.96", "H122": "O111 0.96"}, "bader_charges_e": {"O111": -1.25, "H122": 0.62}, "homo_lumo_gap_eV": {"r²SCAN+rVV10": 7.19, "HSE06-D3(BJ)": 7.96}}]}, "structures": {"about": "Positions in Å of the reacting groups and the atoms that hold them, with the vacuum along +z. The minima and saddles are r²SCAN+rVV10's. The slab is periodic in its plane, so two bonded atoms may be printed a cell apart.", "the path's start": "O56 4.59 10.95 12.43; O65 2.64 9.33 13.32; Si71 4.08 10.00 13.64; O77 5.14 8.81 13.87; O111 4.13 10.85 15.03; H116 3.72 11.75 15.01; Cl121 3.41 8.44 16.90; H122 3.73 9.56 16.30", "the saddle": "O56 4.59 10.95 12.54; O65 2.72 9.32 13.05; Si71 4.08 9.94 13.75; O77 5.20 8.80 13.89; O111 5.14 11.34 14.93; H116 4.60 12.17 14.78; Cl121 3.12 9.82 15.74; H122 4.87 11.06 15.82", "the path's end": "O56 4.69 10.98 12.57; O65 2.68 9.30 13.13; Si71 4.11 9.90 13.63; O77 5.18 8.71 13.78; O111 5.94 12.82 16.17; H116 5.02 12.89 15.87; Cl121 3.84 10.60 15.51; H122 6.27 13.73 16.21"}, "run_times": ["search for the step's paths with the learned potential PET-MAD and D3(BJ) (122 atoms): 1,082 s on 16 vCPUs (Intel Xeon).", "starts for a second search with the learned potential PET-MAD and D3(BJ) (122 atoms): 449 s on 8 vCPUs (AMD EPYC).", "searches for saddles and their ends with a learned potential, and not DFT (122 atoms): 30 s on one shared H100.", "single points on a second search's paths with the learned potential PET-MAD and D3(BJ) (122 atoms): 136 s on 4 vCPUs (AMD EPYC).", "search for the lowest product with the learned potential PET-MAD and D3(BJ) (122 atoms): 430 s on 16 vCPUs (AMD EPYC).", "first guesses at the step's saddles with the learned potential PET-MAD and D3(BJ) (122 atoms): 566 s on 16 vCPUs (AMD EPYC).", "relaxations with a learned potential, and not DFT (119 atoms): 18 s on one shared H100.", "checks of the proposed structures with the learned potential PET-MAD and D3(BJ) (122 atoms): 28 s on 8 vCPUs (Intel Xeon).", "single points of a molecule or a capped cluster in HSE06-D3(BJ), ωB97M-V, r²SCAN+rVV10, in a triple-zeta basis, in PySCF, 7 runs (2 to 11 atoms): 6 to 70 s each on 8 vCPUs (AMD EPYC, Intel Xeon).", "CCSD(T) of a molecule or a capped cluster in a triple-zeta basis, with MP2 in a quadruple-zeta one, in PySCF, 7 runs (2 to 11 atoms): 6 to 152 s each on 8 vCPUs (AMD EPYC, Intel Xeon)."]}